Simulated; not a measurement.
{"formula": "CaAu2AlSi", "space_group": "I-4m2", "property": "Bader charges", "method": {"name": "r²SCAN, with Bader's analysis of the density", "program": "our DFT code", "known_error": "In our tests on over 100 crystals, our DFT code's and VASP's mean charges of an element differed by 0.01 e in the median, and by about 0.3 e at most, in perchlorates, where our DFT code's match a calculation with all the electrons."}, "notes": ["A Bader charge is not an oxidation state: in a salt it's usually smaller, and in an alloy it also counts how the atoms share the space.", "Our own script averages the atoms' charges, and gives any maximum of the density on a bond between two like atoms of a non-metal or metalloid to those atoms.", "Electrons between the atoms, as in an electride, count as an atom's unless the density has a maximum there.", "The values leave out spin–orbit coupling."], "structure": {"cell": {"a": 4.175, "c": 11.274}, "sites": [["Ca", "2a", 0, 0, 0], ["Au", "4e", 0, 0, 0.377], ["Al", "2c", 0, 0.5, 0.25], ["Si", "2d", 0, 0.5, 0.75]], "relaxed_in": "r²SCAN", "starting_structure": "a calculated one from the Open Quantum Materials Database"}, "values": {"mean_charges_e": {"Ca": 1.46, "Au": -1.85, "Al": 1.86, "Si": 0.37}, "mean_basin_volumes_Å3": {"Ca": 14.1, "Au": 30.0, "Al": 7.7, "Si": 16.4}}, "ground_state": {"method": "r²SCAN", "program": "our DFT code", "energy_above_hull_meV_per_atom": 69, "magnetic_order": "none"}, "run_times": {"this_property": ["Our DFT code, r²SCAN single point with Bader charges (5 atoms, 864 k-points): 16 s on 4 vCPUs (Intel Xeon)."]}}